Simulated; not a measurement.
{"formula": "C12H8FeN4S2", "space_group": "C2/c", "property": "relaxed structure and formation energy", "method": {"name": "r²SCAN+rVV10", "program": "dft", "known_error": "On molecular and organic crystals with hydrogen in our tests, none with a Hubbard U, it put 14 formation energies 0.1 eV per atom below their measured enthalpies, and made volumes 5% too small, on average. Its competing phases and elements may have used one too. Put on one zero, their energies agreed within 0.13 meV per atom in nine of ten, but about one magnetic run in fifty ended in another state."}, "notes": ["The hull is built from a list of measured and predicted phases of these elements, in the same method. Most of those were relaxed by a learned potential and then loosely by DFT, which in a few left the potential's cell as it was.", "In our tests the cohesive energies of 22 transition metals missed by 0.4 eV per atom on average, and a compound carries its elements' errors in proportion.", "The formation energy leaves out zero-point energy, which matters with so much hydrogen.", "An organic compound can lie far above the hull and still keep, since its bonds change only over high barriers.", "The groups are judged by their atoms' distances, and leave out bonds to metals.", "A label such as C1 counts that element's sites, in the structure's order.", "Our list of phases has no other structure of this formula, so none was compared.", "The gap in r²SCAN+rVV10 is typically 20 to 30% too narrow, by our tests."], "caution": "Some of these results are doubtful; see the notes after them.", "structure": {"cell": {"a": 10.987, "b": 11.119, "c": 10.867, "beta": 113.21}, "sites": [["Fe", "4e", 0, 0.0027, 0.25], ["C", "4e", 0, 0.4362, 0.25], ["C", "4e", 0, 0.5681, 0.25], ["C", "8f", 0.0172, 0.2417, 0.6526], ["C", "8f", 0.0212, 0.3659, 0.651], ["C", "8f", 0.0906, 0.2461, 0.2227], ["C", "8f", 0.0911, 0.3701, 0.2175], ["C", "8f", 0.1473, 0.0003, 0.0648], ["N", "4e", 0, 0.1823, 0.25], ["N", "4e", 0, 0.8221, 0.25], ["N", "8f", 0.1031, 0.0024, 0.1467], ["H", "8f", 0.0284, 0.1907, 0.5731], ["H", "8f", 0.0372, 0.4101, 0.5698], ["H", "8f", 0.1653, 0.1951, 0.2042], ["H", "8f", 0.1663, 0.4141, 0.1928], ["S", "8f", 0.1987, 0.0044, 0.4425]], "relaxed_in": "r²SCAN+rVV10", "before_relaxation": {"source": "a measured one from the Crystallography Open Database", "space_group": "C2/c", "cell": {"a": 11.174, "b": 11.561, "c": 11.457, "beta": 112.09}, "sites": [["Fe", "4e", 0, 0.0152, 0.25], ["C", "4e", 0, 0.4503, 0.25], ["C", "4e", 0, 0.5787, 0.25], ["C", "8f", 0.0226, 0.2389, 0.6613], ["C", "8f", 0.0243, 0.3585, 0.6581], ["C", "8f", 0.079, 0.2677, 0.2094], ["C", "8f", 0.0811, 0.3876, 0.2073], ["C", "8f", 0.1564, 0.002, 0.0631], ["N", "4e", 0, 0.2068, 0.25], ["N", "4e", 0, 0.8224, 0.25], ["N", "8f", 0.1171, 0.0147, 0.142], ["H", "8f", 0.0381, 0.1988, 0.5981], ["H", "8f", 0.0417, 0.3966, 0.5947], ["H", "8f", 0.1351, 0.2275, 0.1813], ["H", "8f", 0.1368, 0.4259, 0.1773], ["S", "8f", 0.2113, 0.0184, 0.4504]]}}, "values": {"formation_energy_eV_per_atom": 0.028, "energy_above_hull_meV_per_atom": 249, "cohesive_energy_eV_per_atom": 5.21, "band_gap_eV": 1.28, "gap_is_direct": false, "least_direct_gap_eV": 1.29, "density_g_per_cm3": 1.79, "volume_Å3_per_atom": 11.3, "magnetic_order": "none", "covalent_groups_of_non_metals_per_formula_unit": {"C10H8N2": 1, "CNS": 2}, "dimensions_of_bonding": 2, "is_polar": false, "nearest_neighbours_Å": {"C–H": 1.08, "C–N": 1.17, "C–C": 1.38, "C–S": 1.64, "Fe–N": 1.88}, "neighbours": {"Fe": "4 N (2 at 1.88, 1 at 2.00 and 1 at 2.01 Å) and 2 S at 2.35 Å [FeN₄S₂ octahedron]", "C1 and C2": "3 C at 1.39 to 1.47 Å", "C3 and C5": "1 H at 1.08 Å, 1 N at 1.35 Å and 1 C at 1.38 Å (N–C–C 123°)", "C4 and C6": "1 H at 1.08 Å and 2 C at 1.38 to 1.40 Å (C–C–C 120°)", "C7": "1 N at 1.17 Å and 1 S at 1.64 Å (N–C–S 176°)", "N1 and N2": "2 C at 1.35 Å (116 to 117° apart) and 1 Fe at 2.00 to 2.01 Å", "N3": "1 C at 1.17 Å and 1 Fe at 1.88 Å (C–N–Fe 169°)", "H1, H2, H3 and H4": "1 C at 1.08 Å", "S": "1 C at 1.64 Å and 1 Fe at 2.35 Å (C–S–Fe 103°)"}, "lowest_mixture_of_other_formulas": [{"formula": "C", "share_of_atoms": 0.398}, {"formula": "NH4FeS2", "space_group": "C2/m", "share_of_atoms": 0.296, "formation_energy_eV_per_atom": -0.474, "structure_is_from": "our own calculations"}, {"formula": "C3H6N6", "space_group": "P2_1/c", "share_of_atoms": 0.232, "formation_energy_eV_per_atom": -0.23}, {"formula": "NH3", "space_group": "P2_13", "share_of_atoms": 0.074, "formation_energy_eV_per_atom": -0.365, "structure_is_from": "the Materials Project"}], "energy_above_that_mixture_meV_per_atom": 249}, "measured": ["Measured at an unlisted temperature: a = 11.174 Å, b = 11.561 Å, c = 11.457 Å and β = 112.09° (Wriedt et al., Dalton Transactions, 2009; COD 7002335). The relaxed volume is 11.0% smaller. In the measured cell, the relaxed fractional coordinates put every atom but H within 0.30 Å of its measured place, and every H within 0.51 Å. A measured place of H is often rough, above all where it was found with X-rays, which hardly see H and put it too near the atom that it is bonded to. One Fe atom's 4 nearest N in the measured crystal lie at a mean of 2.17 Å, and in the relaxed one the same atoms lie at a mean of 1.94 Å. One Fe atom's 2 nearest S in the measured crystal lie at a mean of 2.60 Å, and in the relaxed one the same atoms lie at a mean of 2.35 Å. Either the calculation or the measurement may be at fault, since published coordinates are often much less sure than the cell."], "notes_on_the_results": {"notes": ["DFT reaches this structure both by itself and after a learned potential has taken the relaxation's first steps. No distortion of lower symmetry was looked for, except any that an order of spins or orbitals brings, so the crystal may be unstable against one.", "Its volume ends 11% smaller than in the measured structure from which it began. The calculation leaves out thermal and zero-point expansion.", "An atom of Fe has a shortest bond of 1.88 Å, against 2.11 in the starting structure. So it may have ended in a lower spin state than the real crystal's, and then the structure, moments and gap aren't the real one's.", "The strongest bonds, judged by their lengths, form layers, and the shortest contact between those is N–H at 2.63 Å. Between atoms other than H it is C–C at 3.25 Å.", "The formation energy is relative to ferromagnetic bcc Fe, graphite, N₂ molecules, H₂ molecules and orthorhombic S₈.", "No moments survive from a start with parallel spins.", "The band gap is indirect, from Γ to a point near k = (0.74, 0, −0.11). The least direct gap lies at the zone-boundary point k = (0, 1, 0). Here k is in the reciprocal axes of the conventional cell."]}, "run_times": {"relaxation_and_ground_state": ["The learned potential PET-OMat, first guess at the structure, which DFT may not use (54 atoms): 36 s on 4 vCPUs (AMD EPYC).", "r²SCAN+rVV10 single point, 21 runs: from 6 s (54 atoms, 24 k-points, light settings) to 99 s (108 atoms, 16 k-points, spin-polarised, light settings) on 16 vCPUs (AMD EPYC), summing to 12 min.", "r²SCAN+rVV10 relaxation, 15 runs: from 14 s (54 atoms, 32 k-points, 2 steps) to 6.8 min (108 atoms, 18 k-points, spin-polarised, 14 steps) on 16 vCPUs (AMD EPYC), summing to 31 min.", "r²SCAN+rVV10 single point, 3 runs (spin-polarised): from 81 s (54 atoms, 72 k-points) to 2.7 min (54 atoms, 64 k-points, light settings) on 16 vCPUs (AMD EPYC), summing to 5.8 min.", "r²SCAN+rVV10 single point with band energies, 5 runs (54 atoms, 18 k-points): from 10 s (bands at 10 k-points) to 22 s (bands at 20 k-points) on 16 vCPUs (AMD EPYC), summing to 83 s.", "Together these used 14 vCPU-hours."]}}